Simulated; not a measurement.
{"formula": "RbNa3SnO4", "space_group": "I4_1/a", "property": "spin–orbit splittings at the band edges", "method": {"name": "r²SCAN with spin–orbit coupling", "program": "dft", "known_error": "In our tests on 11 semiconductors with no atom heavier than tellurium, r²SCAN's split-off energies were typically 5% under the measured ones (in Carrier and Wei, arXiv:cond-mat/0403409), while its gaps are usually too narrow, and its spin splittings have had only one test against measurement (Sakano et al., arXiv:1205.3005)."}, "notes": ["The bands, and so the gap, were made self-consistent with spin–orbit coupling, with no atom moved.", "The crystal has an inversion, which with time reversal keeps every level twofold, so no band's spins are split.", "Coordinates of k are in the reciprocal axes of the conventional cell.", "The remaining notes are on the crystal's structure and ground state.", "The gap in r²SCAN is typically 20 to 30% too narrow, by our tests."], "values": {"r²SCAN_gap_without_the_coupling_eV": 2.95, "r²SCAN_gap_with_the_coupling_eV": 2.95, "valence_top_at": "near k = (0.83, 0.17, 0)", "conduction_bottom_at": "Γ", "valence_spin_splitting_meV": 0, "valence_spin_splitting_coefficient_α_eV_Å": 0, "conduction_spin_splitting_meV": 0, "conduction_spin_splitting_coefficient_α_eV_Å": 0}, "structure": {"origin_choice": 2, "cell": {"a": 12.742, "c": 15.06}, "sites": [["Rb", "16f", 0.229, 0.0128, 0.4148], ["Na", "16f", 0.0034, 0.1132, 0.3199], ["Na", "16f", 0.0215, 0.0913, 0.0573], ["Na", "16f", 0.0307, 0.0895, 0.5643], ["Sn", "16f", 0.0371, 0.0743, 0.8047], ["O", "16f", 0.0396, 0.4006, 0.916], ["O", "16f", 0.0541, 0.4247, 0.6993], ["O", "16f", 0.0806, 0.4261, 0.1854], ["O", "16f", 0.0889, 0.4143, 0.451]], "relaxed_in": "r²SCAN", "starting_structure": "a measured one from the Crystallography Open Database"}, "ground_state": {"method": "r²SCAN", "program": "dft", "energy_above_hull_meV_per_atom": 8, "magnetic_order": "none"}, "notes_on_the_results": {"notes": ["Without the coupling, neither edge is a threefold level that lies clear of the other bands, so no split-off energy is given."]}, "run_times": {"this_property": ["r²SCAN+SOC single point with band energies (72 atoms, 2×2×2 k-mesh, with a search for the band edges over many further k-points): 45 s on 16 vCPUs (AMD EPYC)."]}}